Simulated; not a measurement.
{"formula": "CsAuS", "space_group": "Cmcm", "property": "Mössbauer parameters", "of": {"nucleus": "197Au"}, "method": {"name": "r²SCAN+rVV10", "program": "dft", "known_error": "Those of linear gold(I) were 11 to 38% too small, and those of square-planar gold(III) up to 1.9 mm/s off, most of all where the measured one is near zero."}, "notes": ["Spin–orbit coupling is left out, which can move the gradients at and beside Au. In our tests it moved some heavy elements' by next to nothing, and Bi's in Bi₂Se₃ by over half.", "The line was fitted to shifts from −1.47 to +2.45 mm/s, so one outside that range may be further off.", "The remaining notes are on the crystal's structure and ground state.", "The gap in r²SCAN+rVV10 is typically 20 to 30% too narrow, by our tests.", "With spin–orbit coupling a gap in r²SCAN+rVV10 is usually too narrow, so it needn't be nearer the real one than the gap without."], "caution": "The crystal's structure or ground state is in some doubt; see the notes after the results.", "values": {"sites": {"Au": {"isomer_shift_mm_per_s": null, "quadrupole_splitting_mm_per_s": -5.97, "Vzz_1e21_V_per_m2": -56.2, "asymmetry": 0.1, "Vzz_axis": "towards a neighbouring S"}}}, "structure": {"cell": {"a": 6.92, "b": 8.431, "c": 6.633}, "sites": [["Cs", "4c", 0, 0.377, 0.25], ["Au", "4a", 0, 0, 0], ["S", "4c", 0, 0.8076, 0.25]], "relaxed_in": "r²SCAN+rVV10", "starting_structure": "a calculated one from the Materials Project"}, "ground_state": {"method": "r²SCAN+rVV10", "program": "dft", "energy_above_hull_meV_per_atom": 0, "magnetic_order": "none"}, "notes_on_the_results": {"notes": ["The parameters are for atoms at rest. Velocities are for the γ ray of 77.3 keV. The splitting has the sign of eQVzz, for the ground level's tabulated quadrupole moment Q of +547 mb (Stone, IAEA, INDC(NDS)-0833, 2021).", "At Au the isomer shift comes out as +3.39 mm/s.", "By Löwdin's projections in the DFT code, Au's d orbitals hold 9.64 electrons, and dxy + dx²−y² − (dxz + dyz)/2 − dz² is +0.25, with z along the axis of Vzz. These counts move charge from anions to cations, so they compare only between sites with like neighbours, and to about 0.03 electron. A positive imbalance makes Vzz more positive, but uneven p orbitals, which aren't counted, often outweigh it.", "The isomer shift is against a source in Pt, from the density at the nucleus by a straight line that is fitted to the measured shifts of 12 sites. It misses those by nearly a fifth of their range, so the shift isn't given as a value.", "The remaining notes are on the crystal's structure and ground state.", "Learned potentials relaxed some other structures of this formula and put them higher, and DFT didn't calculate them, so one may still be lower."]}, "run_times": {"this_property": ["r²SCAN+rVV10 single point with electric field gradients (6 atoms, 192 k-points): 14 s on 4 vCPUs (Intel Xeon).", "r²SCAN+rVV10 single point (6 atoms, 192 k-points): 9 s on 4 vCPUs (AMD EPYC).", "Together these used 92 vCPU-seconds."]}}